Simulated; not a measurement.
{"formula": "LiCr5Te8", "space_group": "F-43m", "property": "relaxed structure and formation energy", "method": {"name": "r²SCAN+rVV10", "program": "dft"}, "notes": ["A learned potential took the relaxation's first steps, and DFT finished it. No distortion of lower symmetry was looked for, except any that an order of spins or orbitals brings, so the crystal may be unstable against one.", "The values with spin–orbit coupling rest on a further run, with no atom moved and the spins started along c. All the others leave it out.", "The hull is built from a list of measured and predicted phases of these elements, in the same method. Most of those were relaxed by a learned potential and then loosely by DFT, which in a few left the potential's cell as it was.", "In our tests the cohesive energies of 22 transition metals missed by 0.4 eV per atom on average, and a compound carries its elements' errors in proportion.", "The states at the Fermi level are averaged over about 0.1 eV.", "A label such as Cr1 counts that element's sites, in the structure's order.", "The formation energy is relative to bcc Li, antiferromagnetic bcc Cr and trigonal Te.", "r²SCAN+rVV10 can give a metal moments that are too large, or that the real one lacks, and can choose the wrong order.", "r²SCAN's large moments on Cr made several metals' volumes over 5% too large in our tests."], "caution": "Some of these results are doubtful; see the notes after them.", "structure": {"cell": {"a": 11.381}, "sites": [["Li", "4a", 0, 0, 0], ["Cr", "4c", 0.25, 0.25, 0.25], ["Cr", "16e", 0.6273, 0.6273, 0.6273], ["Te", "16e", 0.3838, 0.3838, 0.3838], ["Te", "16e", 0.865, 0.865, 0.865]], "relaxed_in": "r²SCAN+rVV10", "before_relaxation": {"source": "a calculated one from the Alexandria database", "space_group": "F-43m", "cell": {"a": 11.425}, "sites": [["Li", "4a", 0, 0, 0], ["Cr", "4c", 0.25, 0.25, 0.25], ["Cr", "16e", 0.6274, 0.6274, 0.6274], ["Te", "16e", 0.384, 0.384, 0.384], ["Te", "16e", 0.8644, 0.8644, 0.8644]]}}, "values": {"formation_energy_eV_per_atom": -0.491, "energy_above_hull_meV_per_atom": 46, "cohesive_energy_eV_per_atom": 3.38, "band_gap_eV": 0.0, "states_at_fermi_level_per_eV_per_atom": 0.18, "unenhanced_sommerfeld_coefficient_mJ_per_K2_per_mol_of_atoms": 0.43, "density_g_per_cm3": 5.8, "volume_Å3_per_atom": 26.32, "magnetic_order": "ferromagnetic", "kind_of_order_is_decided_in_this_method": true, "net_moment_μB_per_formula_unit": 15.0, "formation_energy_with_spin_orbit_eV_per_atom": -0.488, "band_gap_with_spin_orbit_eV": 0.0, "states_at_fermi_level_with_spin_orbit_per_eV_per_atom": 0.21, "dimensions_of_bonding": 3, "is_polar": false, "nearest_neighbours_Å": {"Cr–Te": 2.64, "Li–Te": 2.66}, "neighbours": {"Li": "4 Te at 2.66 Å [LiTe₄ tetrahedron]", "Cr1": "4 Te at 2.64 Å [CrTe₄ tetrahedron]", "Cr2": "6 Te (3 at 2.71 and 3 at 2.78 Å) [CrTe₆ octahedron, angles 85 to 95°]", "Te1": "4 Cr (1 at 2.64 and 3 at 2.78 Å)", "Te2": "1 Li at 2.66 Å and 3 Cr at 2.71 Å"}, "shortest_distances_of_other_pairs_Å": {"Cr–Cr": 3.95}, "lowest_mixture_of_other_formulas": [{"formula": "Cr2Te3", "space_group": "P-31c", "share_of_atoms": 0.714, "formation_energy_eV_per_atom": -0.454, "structure_is_from": "the Materials Project"}, {"formula": "LiCrTe2", "space_group": "P-3m1", "share_of_atoms": 0.286, "formation_energy_eV_per_atom": -0.745, "structure_is_by_analogy": true}], "energy_above_that_mixture_meV_per_atom": 46}, "notes_on_the_results": {"notes": ["Through its 4 Te, Li shares corners with 12 Cr. Through its 4 Te, Cr1 shares corners with 12 Cr (Cr–Te–Cr 122°). Through its 6 Te, Cr2 shares edges with 6 Cr, and corners with 3 Li and 3 Cr (Cr–Te–Cr 122°).", "Learned potentials relaxed some other structures of this formula and put them higher, and DFT didn't calculate them, so one may still be lower. The nearest is in space group C2/m, and is estimated to lie about 20 meV per atom higher.", "The relaxed crystal is itself among the listed phases, one from Alexandria.", "The Cr ions lie on a symmetry axis and, by a rough count from the net moment, may have their d level partly filled, and no run started from a Jahn–Teller distortion that alternates from ion to ion. So r²SCAN+rVV10 could have missed a gap that needs such a distortion, or an order of the orbitals or charges."], "on_the_method": {"known_error": "On compounds with a large volume per atom in our tests, it missed measured formation enthalpies by 0.06 eV per atom and volumes by 1.7% on average. Its competing phases and elements may have used any of our builds. Put on one zero, their energies agreed within 0.13 meV per atom in nine of ten, but about one magnetic run in fifty ended in another state."}}, "run_times": {"relaxation_and_ground_state": ["The learned potential PET-OMat, first guess at the structure, which DFT may not use (14 atoms): 8 s on 4 vCPUs (AMD EPYC).", "r²SCAN+rVV10 single point, 4 runs (14 atoms, spin-polarised): from 8 s (3×3×3 k-mesh) to 16 s (128 k-points, light settings) on 4 vCPUs (AMD EPYC), summing to 56 s.", "r²SCAN+rVV10 single point, 10 runs (spin-polarised): from 7 s (14 atoms, 5×5×5 k-mesh, light settings) to 51 s (28 atoms, 108 k-points) on 16 vCPUs, summing to 4.7 min.", "r²SCAN+rVV10 relaxation, 2 runs (spin-polarised): 31 s (14 atoms, 5×5×5 k-mesh, 4 steps) and 32 s (28 atoms, 64 k-points, 5 steps) on 16 vCPUs.", "r²SCAN+rVV10 single point with band energies, 2 runs (14 atoms, 6×6×6 k-mesh, spin-polarised): 8 s (bands at 2 k-points) and 14 s (bands at 29 k-points) on 16 vCPUs (AMD EPYC).", "r²SCAN+rVV10 single point with density of states (14 atoms, 4×4×4 k-mesh, 8×8×8 k-mesh for the density of states, spin-polarised): 10 s on 16 vCPUs (AMD EPYC).", "r²SCAN+rVV10+SOC single point with density of states (14 atoms, 4×4×4 k-mesh, 8×8×8 k-mesh for the density of states): 2.6 min on 16 vCPUs (Intel Xeon).", "Together these used 2.4 vCPU-hours."]}}